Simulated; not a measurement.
{"formula": "C12H21ClN2O", "space_group": "P-1", "property": "Bader charges", "method": {"name": "r²SCAN+rVV10, with Bader's analysis of the density", "program": "our DFT code", "known_error": "In our tests on over 100 crystals, our DFT code's and VASP's mean charges of an element differed by 0.01 e in the median, and by about 0.3 e at most, in perchlorates, where our DFT code's match a calculation with all the electrons."}, "notes": ["Sites are numbered by element in the order of the structure's list, and are given only where an element's atoms differ by 0.05 e or more.", "A Bader charge is not an oxidation state: in a salt it's usually smaller, and in an alloy it also counts how the atoms share the space.", "Our own script averages the atoms' charges, and gives any maximum of the density on a bond between two like atoms of a non-metal or metalloid to those atoms.", "The remaining notes are on the crystal's structure and ground state.", "In a crystal of molecules, the gap in r²SCAN+rVV10 was typically 35 to 45% narrower than by G₀W₀ in our tests."], "values": {"mean_charges_e": {"C": 0.11, "H": 0.14, "O": -1.23, "N": -1.14, "Cl": -0.76}, "charges_of_unlike_sites_e": {"C1": 0.34, "C2": -0.02, "C3": 0.33, "C4": -0.04, "C5": 0.35, "C6": -0.03, "C7": 0.28, "C8": -0.02, "C9": -0.07, "C10": 0.29, "C11": -0.06, "C12": -0.06, "H1": 0.03, "H2": 0.05, "H3": 0.03, "H4": 0.6, "H5": 0.03, "H6": 0.04, "H7": 0.03, "H8": 0.05, "H9": 0.05, "H10": 0.03, "H11": 0.6, "H12": 0.08, "H13": 0.07, "H14": 0.06, "H15": 0.52, "H16": 0.01, "H17": 0.03, "H18": 0.05, "H19": 0.07, "H20": 0.07, "H21": 0.48}, "mean_basin_volumes_Å3": {"C": 9.4, "H": 5.7, "O": 19.7, "N": 10.8, "Cl": 34.5}}, "structure": {"cell": {"a": 7.447, "b": 9.267, "c": 10.192, "alpha": 73.95, "beta": 75.15, "gamma": 69.58}, "sites": [["C", "2i", 0.0443, 0.4298, 0.3352], ["C", "2i", 0.0766, 0.8205, 0.3255], ["C", "2i", 0.0942, 0.7377, 0.4622], ["C", "2i", 0.1157, 0.1177, 0.7225], ["C", "2i", 0.191, 0.1498, 0.3818], ["C", "2i", 0.2281, 0.9319, 0.0856], ["C", "2i", 0.238, 0.455, 0.26], ["C", "2i", 0.2436, 0.8442, 0.2317], ["C", "2i", 0.2753, 0.681, 0.504], ["C", "2i", 0.388, 0.1669, 0.306], ["C", "2i", 0.4238, 0.7848, 0.2745], ["C", "2i", 0.4395, 0.704, 0.4098], ["H", "2i", 0.0334, 0.576, 0.7408], ["H", "2i", 0.043, 0.4696, 0.6172], ["H", "2i", 0.1049, 0.1553, 0.8178], ["H", "2i", 0.0707, 0.3194, 0.0165], ["H", "2i", 0.1132, 0.1358, 0.3096], ["H", "2i", 0.1638, -0.0113, 0.7471], ["H", "2i", 0.1159, 0.0459, 0.0825], ["H", "2i", 0.1884, 0.8664, 0.0287], ["H", "2i", 0.2115, 0.0429, 0.4628], ["H", "2i", 0.2271, 0.1587, 0.6438], ["H", "2i", 0.2137, 0.4153, 0.9339], ["H", "2i", 0.2191, 0.5571, 0.1744], ["H", "2i", 0.2876, 0.6207, 0.6102], ["H", "2i", 0.3169, 0.4696, 0.3298], ["H", "2i", 0.3012, 0.3082, 0.1201], ["H", "2i", 0.3661, 0.952, 0.0298], ["H", "2i", 0.4197, 0.3418, 0.5578], ["H", "2i", 0.4725, 0.1725, 0.3767], ["H", "2i", 0.4704, 0.0696, 0.2535], ["H", "2i", 0.4475, 0.1997, 0.7999], ["H", "2i", 0.4992, 0.3306, 0.155], ["O", "2i", 0.2093, 0.3093, 0.9833], ["N", "2i", 0.0764, 0.2868, 0.4436], ["N", "2i", 0.3625, 0.3156, 0.1994], ["Cl", "2i", 0.2256, 0.6522, 0.8863]], "relaxed_in": "r²SCAN+rVV10", "starting_structure": "a measured one from the Crystallography Open Database"}, "ground_state": {"method": "r²SCAN+rVV10", "program": "our DFT code", "energy_above_hull_meV_per_atom": 113, "magnetic_order": "none"}, "run_times": {"this_property": ["Our DFT code, r²SCAN+rVV10 single point with Bader charges (74 atoms, 72 k-points): 27 s on 16 vCPUs (AMD EPYC)."]}}